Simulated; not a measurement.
{"formula": "RhAu7", "space_group": "Fm-3m", "property": "optical response and colour of a metal", "method": {"name": "r²SCAN", "program": "dft", "known_error": "In our tests on 21 metals, its reflectance near 633 nm missed the measured one by 4 percentage points in the median, but by 19 to 28 in copper, TiN and AuAl₂, and in an earlier test by 38 in VN."}, "notes": ["The spectrum is that of independent particles, without local fields or spin–orbit coupling. The free electrons' damping isn't calculated, but taken as 0.1 eV. The transitions between bands are smeared by 0.1 eV, and their lifetimes, which would smooth peaks and dips, are left out.", "A reflectance is a flat surface's at normal incidence, and the colour is that of its mirror reflection in daylight. They and ε are means over polarisations. The film is free-standing and has that mean ε, and the sunlight is AM1.5G. The sphere is far smaller than the wavelength, and a value for a range is a mean over photon energy.", "r²SCAN puts the filled d bands of Au too high, so any transitions from them begin too low, in a true metal by some tenths of an eV.", "The lowest plasmon is taken as the first energy at which ε₁ rises through zero with an ε₂ under 2, or under 5 if that zero is sharp. The strongest peak of energy loss can lie far higher. Over 8 eV ε₁ often grazes zero, so the plasmon can be many eV wide, and another zero could have counted. Its energy hasn't been tested against measurement."], "values": {"unscreened_plasma_energy_of_free_electrons_eV": 4.93, "lowest_plasmon_eV": 21.1, "interband_onset_eV": null, "reflectance_percent": {"450 nm": 61, "550 nm": 65, "633 nm": 73, "650 nm": 74}, "permittivity_at_633_nm": {"ε1": -15, "ε2": 15}, "interband_ε2": {"0.5 eV": 60, "0.75 eV": 55, "1 eV": 53, "1.25 eV": 52, "1.5 eV": 38, "2 eV": 14, "3 eV": 7.6, "5 eV": 5.6}, "plasmonic_quality_−ε1/ε2_at_633_nm": 1.0, "colour_CIELAB": {"L*": 85, "a*": 3, "b*": 5, "C*": 5}, "sunlight_absorbed_by_an_opaque_piece_percent": 30, "daylight_through_a_10_nm_film_percent": 28, "absorption_of_a_small_sphere_in_water_um2_per_um3": {"400 to 700 nm": 20, "700 to 1350 nm": 2.8}, "mean_interband_ε2_from_800_to_2500_nm": 52}, "structure": {"cell": {"a": 8.167}, "sites": [["Rh", "4a", 0, 0, 0], ["Au", "4b", 0.5, 0.5, 0.5], ["Au", "24d", 0, 0.25, 0.25]], "relaxed_in": "r²SCAN", "starting_structure": "a calculated one from the Alexandria database"}, "ground_state": {"method": "r²SCAN", "program": "dft", "energy_above_hull_meV_per_atom": 71, "magnetic_order": "none"}, "notes_on_the_results": {"notes": ["The mean ε₁ first rises through zero at 5.62 eV, but with an ε₂ of 4.6 that is too damped to count as a plasmon. With such a loss a zero counts only if its width is under a fifth of its energy, and this one's width is 5.61 eV. The lowest zero that is sharp, or has little loss, is the plasmon at 21.10 eV.", "The mean ε₂ of the transitions between bands is already over 1 at 0.3 eV, the lowest energy that is looked at, so no onset is given. A clear window, in which it stays under 1 just above the plasmon, is looked for only where the plasmon lies under 5 eV.", "The absorption of a small sphere of it in water has no strong, clear peak between 0.5 and 5 eV, but rises to 77 μm² per μm³ by 5 eV. The sphere's plasmon needs ε₁ near −3.5 and a small ε₂."]}, "run_times": {"this_property": ["r²SCAN single point with independent-particle optics (8 atoms, 432 k-points, 122 bands, k·p interpolation between the k-points): 40 s on 4 vCPUs (AMD EPYC)."]}}